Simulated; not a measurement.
{"formula": "ZrCo4Ag", "space_group": "F-43m", "property": "orbital make-up of the electronic states", "method": {"name": "r²SCAN, with Löwdin's projections of the states", "program": "our DFT code", "known_error": "In our tests on 61 crystals, our DFT code and VASP agreed within 0.05 eV on a centre and 1 point on a share nine times in ten, but another choice of orbitals often changes a share by 10 to 60% of itself, and typically moves a centre by 0.1 eV, or by 0.3 for an early metal's d and 0.7 for a metal's p."}, "notes": ["Our DFT code projects the states on free atoms' orbitals, made orthogonal by Löwdin's method, and our own script averages over energy, so counts and shares are approximate.", "A shell's centre is the mean energy of the middle 80% of its filled states, over all its element's atoms, and its marks are the means around their 10% and 90% points. Its count includes its share of the bonds, so a formally empty shell has one too.", "Energies are from the Fermi level, and states are counted down to −12 eV, or −17 for Zr 4d. A shell may have gaps between its marks, so its centre is a mean and needn't be a level. Weight in a distant band can pull a mark far out, and the centre too.", "Densities of states are of both spins, and are converged to about 5%, except beside narrow peaks and in dips. Those at the Fermi level are averaged over about 0.1 eV, so beside a steep edge they take in its tail.", "The rest of the states lies in shells that aren't named, such as most elements' outer s, or in no orbital, as between the atoms. Most metals' empty p shells aren't projected on, so their neighbours' counts and shares take in part of that weight.", "The remaining notes are on the crystal's structure and ground state.", "r²SCAN puts the magnetic metals Cr, Fe and Co too low in energy beside many of their compounds, so one that has been made can seem unstable, most of all where that element is among its competing phases.", "r²SCAN can give a metal moments that are too large, or that the real one lacks, and can choose the wrong order."], "structure": {"cell": {"a": 6.858}, "sites": [["Zr", "4a", 0, 0, 0], ["Co", "16e", 0.6257, 0.6257, 0.6257], ["Ag", "4c", 0.25, 0.25, 0.25]], "relaxed_in": "r²SCAN", "starting_structure": "a calculated one from the Alexandria database"}, "values": {"filled_shells": {"Zr 4d": {"electrons_per_atom": 3.3, "centre_eV": -2.67, "lower_mark_eV": -5.7, "upper_mark_eV": -0.6}, "Co 3d": {"electrons_per_atom": 7.8, "centre_eV": -2.73, "lower_mark_eV": -4.6, "upper_mark_eV": -1.0}, "Ag 4d": {"electrons_per_atom": 9.7, "centre_eV": -5.36, "lower_mark_eV": -6.0, "upper_mark_eV": -3.3}}, "states_at_the_fermi_level_per_eV_per_atom": 1.01, "mean_states_per_eV_per_atom_in_ranges_from_the_fermi_level": {"−1.5 to 0 eV": 0.8, "−0.3 to 0 eV": 0.77, "0 to 0.3 eV": 1.31, "0 to 1.5 eV": 0.91}, "shares_at_the_fermi_level_percent": {"Co 3d": 76, "Zr 4d": 11, "Ag 4d": 1, "the rest": 12}, "states_at_the_fermi_level_per_eV_per_atom_of_its_element": {"Zr 4d": 0.66, "Co 3d": 1.15, "Ag 4d": 0.072}}, "ground_state": {"method": "r²SCAN", "program": "our DFT code", "energy_above_hull_meV_per_atom": 80, "magnetic_order": "ferromagnetic"}, "notes_on_the_results": {"notes": ["Within 1.5 eV of the Fermi level the density of states, per eV and atom and averaged over about 0.1 eV, is highest (1.38) at +0.65 eV. It stays above half of that from +0.48 to +0.97 eV. Within 1.5 eV of the Fermi level it is lowest (0.34) at +1.10 eV."]}, "run_times": {"this_property": ["Our DFT code, r²SCAN single point with density of states (6 atoms, 9×9×9 k-mesh, 17×17×17 k-mesh for the density of states, spin-polarised): 1.8 min on 4 vCPUs (Intel Xeon)."]}}